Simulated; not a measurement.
{"formula": "Cs2CdZn3F12", "space_group": "R-3m", "property": "band gap", "method": {"name": "HSE06, without phonons or spin–orbit coupling", "program": "dft", "known_error": "In our tests HSE06 and r²SCAN disagreed on which magnets are half-metals, as on Co₂MnSi and Co₂FeSi, and we have no test of one spin's gap against measurement."}, "notes": ["HSE06 exaggerates a metal's splitting of the spins, and can make a half-metal of one that really has no such gap, or no moments.", "The calculation keeps the crystal's symmetry, so it could miss a gap that needs orbitals or charges to order, or atoms to pair.", "The remaining notes are on the crystal's structure and ground state.", "Without a U, r²SCAN can turn an insulating oxide or halide with moments into a metal.", "r²SCAN can give a metal moments that are too large, or that the real one lacks, and can choose the wrong order."], "structure": {"cell": {"a": 7.411, "c": 18.218}, "sites": [["Cs", "6c", 0, 0, 0.3842], ["Cd", "3a", 0, 0, 0], ["Zn", "9d", 0.5, 0, 0.5], ["F", "18h", 0.1287, 0.8713, 0.1778], ["F", "18h", 0.147, 0.853, 0.9386]], "relaxed_in": "r²SCAN", "starting_structure": "a calculated one from the Alexandria database"}, "values": {"band_gap_eV": 0.0, "gap_of_one_spin_eV": 7.31, "sizes_of_the_largest_moments_within_atomic_spheres_μB": {"Zn": 0.18, "F": 0.14}}, "ground_state": {"method": "r²SCAN", "program": "dft", "energy_above_hull_meV_per_atom": 10, "band_gap_eV": 0.0, "magnetic_order": "ferromagnetic"}, "notes_on_the_results": {"notes": ["It is a half-metal in HSE06: the majority spin has a gap of 7.31 eV, with the Fermi level about 0.8 eV above the gap's lower edge.", "In r²SCAN it is a half-metal too.", "The remaining notes are on the crystal's structure and ground state.", "The ground state's Fermi level lies about 0.6 eV below a gap of about 5.0 eV, with 2 holes between them for every 18 atoms."]}, "run_times": {"this_property": ["HSE06 single point with band energies (18 atoms, 4×4×4 k-mesh, bands at 6 k-points, spin-polarised): 91 s on 16 vCPUs (Intel Xeon)."]}}